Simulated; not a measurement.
{"formula": "BeSnSb2", "space_group": "I-42d", "property": "lattice thermal conductivity", "of": {"temperature_K": 600}, "method": {"name": "the phonons' Boltzmann equation with three-phonon, four-phonon and isotope scattering, and wave-like tunnelling between branches, on forces from r²SCAN+rVV10", "program": "The DFT code, phono3py 4.13 and FourPhonon 1.3, with our own scripts for the force constants", "known_error": "In our test of r²SCAN near 300 K on 44 crystals that are bonded in three dimensions, it lay typically 13% above single crystals' measured values and 50% above polycrystals', and one in ten was off by a factor of 2."}, "notes": ["The crystal is taken as perfectly ordered, and any mixing of its elements on one kind of site, as in a solid solution, would usually lower the conductivity, and greatly if their masses differ widely.", "The conductivity is a mean over directions, for the perfect lattice as it is at 0 K, whether or not that survives to this temperature.", "The force constants were fitted to the forces in 140 randomly displaced supercells, with Born charges found by perturbation theory with r²SCAN.", "The strongest bonds set the cubic forces' share, which says little of a loosely held atom.", "The carriers' medians are weighted by the heat that each mode carries, and that of the free path needn't be the product of the other two. These medians follow whichever modes still carry the heat, so more scattering can raise them.", "Branches are counted from the lowest at each wavevector.", "The phonons' mesh has 1,210 wavevectors, and a listed mode's share of the heat is that of all its equivalent wavevectors together. The modes nearest Γ also stand for the longer waves that the mesh misses, so their shares, and those of the lowest frequencies, depend on the mesh.", "Tunnelling between branches is in the conductivity, and is left out of the shares of the heat and of the medians.", "The grains' walls are taken to scatter every phonon. The values by axis within one grain have the bulk crystal's tunnelling.", "Wavevectors q are in the reciprocal axes of the conventional cell.", "The values leave out spin–orbit coupling.", "The remaining notes are on the crystal's structure and ground state.", "With spin–orbit coupling a gap in r²SCAN+rVV10 is usually too narrow, so it needn't be nearer the real one than the gap without."], "caution": "The crystal's structure or ground state is in some doubt; see the notes after the results.", "structure": {"cell": {"a": 6.054, "c": 12.141}, "sites": [["Be", "4a", 0, 0, 0], ["Sn", "4b", 0, 0, 0.5], ["Sb", "8d", 0.1978, 0.25, 0.125]], "relaxed_in": "r²SCAN+rVV10", "starting_structure": "a calculated one, made by putting other elements into a structure from the Materials Project or the Crystallography Open Database and relaxing it with the learned potential PET-OMat"}, "values": {"conductivity_W_per_m_K": 8.9, "conductivity_by_axis_W_per_m_K": {"a": 9.3, "b": 9.3, "c": 8.2}, "isotopically_pure_conductivity_W_per_m_K": 9.0, "conductivity_in_100_nm_grains_W_per_m_K": 3.5, "conductivity_by_axis_within_one_100_nm_grain_W_per_m_K": {"a": 3.8, "b": 3.8, "c": 3.1}, "frequency_below_which_heat_is_carried_in_100_nm_grains_cm-1": {"50%": 53, "90%": 110}, "percent_of_heat_by_the_lowest_three_branches_in_100_nm_grains": 56, "lattice_thermal_diffusivity_mm2_per_s": 6.1, "isochoric_heat_capacity_MJ_per_m3_K": 1.45, "heat_carriers": {"median_free_path_nm": 270, "median_speed_km_per_s": 2.0, "median_lifetime_ps": 110, "percent_of_heat_capacity_that_carries_half_the_heat": 0.49}, "frequency_below_which_heat_is_carried_cm-1": {"50%": 30, "90%": 79}, "percent_of_heat_by_frequency_cm-1": {"0 to 20": 29, "20 to 40": 38, "40 to 60": 15, "60 to 80": 9, "80 to 100": 4, "100 to 120": 3, "over 120": 3}, "percent_of_heat_by_branch": {"1": 34, "2": 21, "3": 24, "4": 3, "5": 4, "6": 4, "7 to 24": 10}, "modes_that_carry_the_most_heat": [{"branch": 3, "at": "q = (1/11, 0, 0)", "equivalent_wavevectors": 4, "frequency_cm-1": 20, "speed_km_per_s": 3.9, "lifetime_ps": 430, "percent_of_heat": 8.1}, {"branch": 1, "at": "q = (1/11, 0, 1/5)", "equivalent_wavevectors": 8, "frequency_cm-1": 15, "speed_km_per_s": 2.0, "lifetime_ps": 520, "percent_of_heat": 4.7}, {"branch": 1, "at": "q = (1/11, 1/11, 1/5)", "equivalent_wavevectors": 8, "frequency_cm-1": 20, "speed_km_per_s": 2.0, "lifetime_ps": 370, "percent_of_heat": 3.1}, {"branch": 3, "at": "q = (0, 0, 1/5)", "equivalent_wavevectors": 2, "frequency_cm-1": 21, "speed_km_per_s": 3.8, "lifetime_ps": 290, "percent_of_heat": 3.0}, {"branch": 3, "at": "q = (1/11, 1/11, 0)", "equivalent_wavevectors": 4, "frequency_cm-1": 30, "speed_km_per_s": 4.1, "lifetime_ps": 160, "percent_of_heat": 2.9}, {"branch": 2, "at": "q = (1/11, 0, 1/5)", "equivalent_wavevectors": 8, "frequency_cm-1": 20, "speed_km_per_s": 2.6, "lifetime_ps": 170, "percent_of_heat": 2.7}, {"branch": 1, "at": "q = (1/11, 1/11, 0)", "equivalent_wavevectors": 4, "frequency_cm-1": 14, "speed_km_per_s": 2.0, "lifetime_ps": 650, "percent_of_heat": 2.7}, {"branch": 3, "at": "q = (1/11, 0, 1/5)", "equivalent_wavevectors": 8, "frequency_cm-1": 31, "speed_km_per_s": 3.9, "lifetime_ps": 70, "percent_of_heat": 2.5}], "heat_capacity_weighted_anharmonic_linewidth_percent_of_frequency": 1.3, "cubic_forces_at_classical_thermal_displacements_percent_of_harmonic": 24, "four_phonon_percent_of_heat_carrying_phonons_scattering": 15, "tunnelling_percent_of_conductivity": 1}, "ground_state": {"method": "r²SCAN+rVV10", "program": "dft", "energy_above_hull_meV_per_atom": 0, "magnetic_order": "none"}, "notes_on_the_results": {"notes": ["The conductivity would be 19% higher without four-phonon scattering, and unchanged in the relaxation-time approximation.", "Our own correction for the longest sound waves, which phono3py's mesh samples poorly, gives 15% of the conductivity.", "By the fitted force constants, the lowest optical mode at Γ is 58 cm⁻¹, moving the atoms mostly perpendicular to c, with 58% of its kinetic energy on Sb and 41% on Sn; and the lowest mode of the waves that double the cell, at q = (1/2, 1/2, 0), is 46 cm⁻¹, with 58% of its kinetic energy on Sb and 42% on Sn.", "A separate calculation of its harmonic spectrum, by frozen waves, found no imaginary mode at its own wavevectors.", "The remaining notes are on the crystal's structure and ground state.", "In r²SCAN+rVV10, a gap as narrow as this crystal's is often half the real one, or less."]}, "run_times": {"this_property": ["Drawing of randomly displaced supercells: 1 s on 4 vCPUs (AMD EPYC).", "r²SCAN+rVV10 single point, 144 runs: from 11 s (32 atoms, 16 k-points) to 56 s (40 atoms, 60 k-points) on 16 vCPUs, summing to 52 min.", "r²SCAN DFPT permittivity and Born charges with their ground state (8 atoms, 200 k-points, further k-points of its own for the field's response): 6.0 min on 4 vCPUs (Intel Xeon Platinum 8375C).", "phono3py and FourPhonon, phonon Boltzmann transport with three-phonon scattering and randomly sampled four-phonon processes, after a fit of force constants to given forces (8 atoms, 1,210 three-phonon q-points): 2.8 min on 16 vCPUs (AMD EPYC).", "Together these used 15 vCPU-hours."]}}